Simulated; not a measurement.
{"formula": "K3(CO3)F", "space_group": "R-3c", "property": "surface energy and band edges", "of": {"face": "(1 1 -2 0)", "termination": "2 K, with O at 0.30 Å beneath it as cut"}, "method": {"name": "r²SCAN on a slab, with HSE06 for the band edges that are marked so", "program": "dft", "known_error": "In our tests on ten faces, ionisation energies were on average 0.4 eV off in HSE06 and 0.8 in r²SCAN, and up to 1.1 and 1.7 too low (MgO), and seven faces' affinities 0.3 and 0.4 eV off on average, and up to 0.9 and 1.2; the surface energy is untested."}, "notes": ["The cut breaks 20.3 K–O (2.78 to 2.93 Å) and 5.8 K–F (2.58 Å) bonds per nm², for the two new faces together.", "The slab is bare and stoichiometric. A learned potential (PET-OMat) chose its cut and starting positions, from which r²SCAN relaxed it, with its middle held. A reconstruction may have been missed.", "The remaining notes are on the crystal's structure and ground state.", "The gap in r²SCAN is typically 20 to 30% too narrow, by our tests."], "values": {"surface_energy_J_per_m2": 0.33, "ionisation_energy_eV": 3.78, "electron_affinity_eV": -0.91, "ionisation_energy_hse06_eV": 4.68, "electron_affinity_hse06_eV": -1.19, "tensile_surface_stress_averaged_over_directions_N_per_m": 0.1, "outer_atoms_move_out_from_slab_middle_A": {"K": -0.21}}, "structure": {"cell": {"a": 7.421, "c": 16.106}, "sites": [["K", "18e", 0.4305, 0, 0.25], ["C", "6a", 0, 0, 0.25], ["O", "18e", 0.8254, 0, 0.25], ["F", "6b", 0, 0, 0]], "relaxed_in": "r²SCAN", "starting_structure": "a measured one from the Crystallography Open Database", "slab": {"atoms": 80, "thickness_A": 18.6, "surface_cell": {"a": 6.87, "b": 10.11, "gamma": 96.5}}}, "ground_state": {"method": "r²SCAN", "program": "dft", "energy_above_hull_meV_per_atom": 3, "magnetic_order": "none"}, "notes_on_the_results": {"notes": ["The slab's lowest empty level lies 1.1 eV below the crystal's conduction band. It isn't counted as a state of the face, since it is bound by under 0.7 eV, if at all, and so probably spreads into the vacuum."]}, "run_times": {"this_property": ["The learned potential PET-OMat, first guess at the structure, which DFT may not use (16 atoms): 18 s on 4 vCPUs (Intel Xeon).", "The learned potential PET-OMat, screening and relaxations of candidate slabs, 4 runs: from 2.3 min (at most 128 atoms, 1 face) to 16 min (at most 128 atoms, 12 faces) on 16 vCPUs (AMD EPYC), summing to 26 min.", "r²SCAN relaxation in a fixed cell, 6 runs (6 k-points, cell with vacuum): from 25 s (48 atoms, 6 steps) to 55 s (96 atoms, 4 steps) on 16 vCPUs (AMD EPYC), summing to 4.0 min.", "r²SCAN single point, 8 runs (cell with vacuum): from 8 s (64 atoms, 2 k-points) to 37 s (96 atoms, 6 k-points) on 16 vCPUs (AMD EPYC), summing to 2.7 min.", "r²SCAN single point, 4 runs: from 13 s (16 atoms, 42 k-points) to 38 s (48 atoms, 4 k-points, cell with vacuum) on 4 vCPUs, summing to 88 s.", "r²SCAN single point with band energies, 3 runs (6 k-points, cell with vacuum): from 48 s (80 atoms, bands at 17 k-points) to 94 s (96 atoms, bands at 17 k-points) on 16 vCPUs (AMD EPYC), summing to 3.6 min.", "r²SCAN single point with band energies (16 atoms, 3×3×3 k-mesh, bands at 1 k-point): 7 s on 4 vCPUs (AMD EPYC).", "HSE06 single point, 4 runs: from 8 s (16 atoms, 3×3×3 k-mesh) to 94 s (64 atoms, 4 k-points, cell with vacuum) on 16 vCPUs (AMD EPYC), summing to 3.5 min.", "Together these used 11 vCPU-hours.", "These runs were for 3 cuts of its faces together."]}}